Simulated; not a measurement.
{"formula": "Sr2Mg2Al15", "space_group": "R-3m", "property": "plasma frequency and Fermi velocity", "method": {"name": "r²SCAN", "program": "The DFT code and BoltzTraP2 26.3.1", "known_error": "In our tests on 28 metals, its plasma frequencies missed the measured ones by 13% in the median and were mostly too high, most of all in the magnets Fe and FeSn, at 1.7 and 2.6 times the measured."}, "notes": ["BoltzTraP2 interpolated the bands from 3560 irreducible k-points. The sums over the Fermi surface are at 300 K, without spin–orbit coupling. The plasma frequency is Drude's, unscreened. All electrons are taken to have one mean free path λ, which isn't calculated. Correlations that make electrons heavier are left out."], "values": {"plasma_frequency_eV": 4.94, "rms_fermi_velocity_1e5_m_per_s": 6.8, "resistivity_times_mean_free_path_1e-16_ohm_m2": 14.9, "lowest_plasma_frequency_eV": 4.68, "highest_plasma_frequency_eV": 5.42, "resistivity_times_mean_free_path_along_best_axis_1e-16_ohm_m2": 12.9, "resistivity_times_mean_free_path_along_worst_axis_1e-16_ohm_m2": 16.2}, "structure": {"cell": {"a": 9.546, "c": 14.017}, "sites": [["Sr", "6c", 0, 0, 0.3464], ["Mg", "6c", 0, 0, 0.1023], ["Al", "9d", 0.5, 0, 0.5], ["Al", "18f", 0.29, 0, 0], ["Al", "18h", 0.1655, 0.8345, 0.4859]], "relaxed_in": "r²SCAN", "starting_structure": "a calculated one from the Alexandria database"}, "ground_state": {"method": "r²SCAN", "program": "dft", "energy_above_hull_meV_per_atom": 27, "magnetic_order": "none"}, "notes_on_the_results": {"notes": ["The plasma frequency is 4.68 eV in the ab plane and 5.42 along c, with a root mean square of 4.94. On their own k-mesh, these sums have 0.39 states per eV and atom at the Fermi level.", "The resistivity times λ is 16.2 × 10⁻¹⁶ Ω m² in the ab plane and 12.9 along c, with a harmonic mean of 14.9."]}, "run_times": {"this_property": ["r²SCAN single point with band energies, 13 runs (19 atoms, 112 k-points): from 11 s (bands at 31 k-points) to 77 s (bands at 1,186 k-points) on 16 vCPUs, summing to 7.5 min.", "BoltzTraP2, band interpolation and Boltzmann transport, 5 runs (19 atoms): from 3 s (8 bands, 31 irreducible k-points) to 16 s (9 bands, 1,243 irreducible k-points) on 4 vCPUs, summing to 40 s.", "BoltzTraP2, band interpolation and Boltzmann transport (19 atoms, 9 bands, 3,560 irreducible k-points): 64 s on 32 vCPUs (AMD EPYC).", "Together these used 2.6 vCPU-hours."]}}